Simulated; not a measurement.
{"formula": "HfCoP", "space_group": "P2_1/m", "property": "orbital make-up of the electronic states", "method": {"name": "r²SCAN, with Löwdin's projections of the states", "program": "our DFT code", "known_error": "In our tests on 61 crystals, our DFT code and VASP agreed within 0.05 eV on a centre and 1 point on a share nine times in ten, but another choice of orbitals often changes a share by 10 to 60% of itself, and typically moves a centre by 0.1 eV, or by 0.3 for an early metal's d and 0.7 for a metal's p."}, "notes": ["Our DFT code projects the states on free atoms' orbitals, made orthogonal by Löwdin's method, and our own script averages over energy, so counts and shares are approximate.", "A shell's centre is the mean energy of the middle 80% of its filled states, over all its element's atoms, and its marks are the means around their 10% and 90% points. Its count includes its share of the bonds, so a formally empty shell has one too.", "Energies are from the Fermi level, and states are counted down to −12 eV, or −17 for Hf 5d and P 3p. A shell may have gaps between its marks, so its centre is a mean and needn't be a level. Weight in a distant band can pull a mark far out, and the centre too.", "Densities of states are of both spins, and are converged to about 5%, except beside narrow peaks and in dips. Those at the Fermi level are averaged over about 0.1 eV, so beside a steep edge they take in its tail.", "The rest of the states lies in shells that aren't named, such as most elements' outer s, or in no orbital, as between the atoms. Most metals' empty p shells aren't projected on, so their neighbours' counts and shares take in part of that weight.", "These states are calculated without spin–orbit coupling, which would split Hf 5d.", "The remaining notes are on the crystal's structure and ground state.", "r²SCAN puts the magnetic metals Cr, Fe and Co too low in energy beside many of their compounds, so one that has been made can seem unstable, most of all where that element is among its competing phases."], "caution": "The crystal's structure or ground state is in some doubt; see the notes after the results.", "values": {"filled_shells": {"Hf 5d": {"electrons_per_atom": 3.3, "centre_eV": -3.63, "lower_mark_eV": null, "upper_mark_eV": -0.9}, "Co 3d": {"electrons_per_atom": 8.0, "centre_eV": -2.09, "lower_mark_eV": -4.3, "upper_mark_eV": -0.8}, "P 3p": {"electrons_per_atom": 3.7, "centre_eV": -5.43, "lower_mark_eV": -7.4, "upper_mark_eV": -3.0}}, "states_at_the_fermi_level_per_eV_per_atom": 0.31, "mean_states_per_eV_per_atom_in_ranges_from_the_fermi_level": {"−1.5 to 0 eV": 0.77, "−0.3 to 0 eV": 0.27, "0 to 0.3 eV": 0.33, "0 to 1.5 eV": 0.53}, "shares_at_the_fermi_level_percent": {"Co 3d": 51, "Hf 5d": 36, "P 3p": 8, "the rest": 6}, "states_at_the_fermi_level_per_eV_per_atom_of_its_element": {"Hf 5d": 0.33, "Co 3d": 0.47, "P 3p": 0.069}}, "structure": {"cell": {"a": 6.179, "b": 3.67, "c": 10.657, "beta": 90.16}, "sites": [["Hf", "2e", 0.0211, 0.25, 0.1221], ["Hf", "2e", 0.1555, 0.25, 0.4226], ["Hf", "2e", 0.5227, 0.25, 0.2066], ["Co", "2e", 0.1403, 0.25, 0.7054], ["Co", "2e", 0.5065, 0.25, 0.5901], ["Co", "2e", 0.641, 0.25, 0.9587], ["P", "2e", 0.2717, 0.25, 0.9241], ["P", "2e", 0.7259, 0.25, 0.4147], ["P", "2e", 0.771, 0.25, 0.7486]], "relaxed_in": "r²SCAN", "starting_structure": "a calculated one from the Alexandria database"}, "ground_state": {"method": "r²SCAN", "program": "our DFT code", "energy_above_hull_meV_per_atom": 33, "magnetic_order": "none"}, "notes_on_the_results": {"notes": ["Part of Hf 5d lies far down, among the s bands, which pull its lower mark down to −9.3 eV, so that isn't given as a value.", "Within 1.5 eV of the Fermi level the density of states, per eV and atom and averaged over about 0.1 eV, is highest (1.45) at −1.45 eV. It stays above half of that from −1.98 to −0.63 eV, which reaches beyond those 1.5 eV. Within 1.5 eV of the Fermi level it is lowest (0.26) at −0.15 eV.", "The remaining notes are on the crystal's structure and ground state.", "The crystal lies 33 meV per atom above another structure of this formula, one from the Materials Project in space group Pnma."]}, "run_times": {"this_property": ["Our DFT code, r²SCAN single point with density of states (18 atoms, 240 k-points, 1,386-point k-mesh for the density of states): 3.9 min on 16 vCPUs (Intel Xeon)."]}}